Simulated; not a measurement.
{"formula": "BaLa5Sn3", "space_group": "P6_3/mcm", "property": "plasma frequency and Fermi velocity", "method": {"name": "r²SCAN", "program": "The DFT code and BoltzTraP2 26.3.1", "known_error": "In our tests on 28 metals, its plasma frequencies missed the measured ones by 13% in the median and were mostly too high, most of all in the magnets Fe and FeSn, at 1.7 and 2.6 times the measured."}, "notes": ["BoltzTraP2 interpolated the bands from 1425 irreducible k-points. The sums over the Fermi surface are at 300 K, without spin–orbit coupling. The plasma frequency is Drude's, unscreened. All electrons are taken to have one mean free path λ, which isn't calculated. Correlations that make electrons heavier are left out.", "These are the figures of the magnetic order that is given, and can change much with that order.", "The remaining notes are on the crystal's structure and ground state.", "r²SCAN can give a metal moments that are too large, or that the real one lacks, and can choose the wrong order."], "structure": {"cell": {"a": 9.949, "c": 7.034}, "sites": [["Ba", "2b", 0, 0, 0], ["La", "4d", "1/3", "2/3", 0], ["La", "6g", 0.3378, 0, 0.25], ["Sn", "6g", 0.6631, 0, 0.25]], "relaxed_in": "r²SCAN", "starting_structure": "a calculated one from the Alexandria database"}, "values": {"plasma_frequency_eV": 2.22, "rms_fermi_velocity_1e5_m_per_s": 2.98, "resistivity_times_mean_free_path_1e-16_ohm_m2": 32.3, "lowest_plasma_frequency_eV": 1.6, "highest_plasma_frequency_eV": 3.12, "resistivity_times_mean_free_path_along_best_axis_1e-16_ohm_m2": 17.1, "resistivity_times_mean_free_path_along_worst_axis_1e-16_ohm_m2": 57.7, "spin_polarisation_of_current_percent": 2}, "ground_state": {"method": "r²SCAN", "program": "dft", "energy_above_hull_meV_per_atom": 40, "magnetic_order": "ferromagnetic"}, "notes_on_the_results": {"notes": ["The plasma frequency is 1.60 eV in the ab plane and 3.12 along c, with a root mean square of 2.22.", "The resistivity times λ is 57.7 × 10⁻¹⁶ Ω m² in the ab plane and 17.1 along c, with a harmonic mean of 32.3.", "The mean plasma frequency is 1.59 eV for the majority spin and 1.56 eV for the minority spin, which add in squares. In these sums the two spins have 0.44 and 0.27 states per eV and atom, with root-mean-square velocities of 2.71 and 3.37 × 10⁵ m/s. With one relaxation time, the current's spin polarisation is 2%, in favour of the majority spin."]}, "run_times": {"this_property": ["r²SCAN single point with band energies, 13 runs (18 atoms, 175 k-points, spin-polarised): from 63 s (bands at 210 k-points) to 6.9 min (bands at 320 k-points) on 16 vCPUs, summing to 39 min.", "BoltzTraP2, band interpolation and Boltzmann transport, 6 runs (18 atoms): from 3 s (26 bands, 20 irreducible k-points) to 32 s (27 bands, 1,425 irreducible k-points) on 4 vCPUs, summing to 59 s.", "Together these used 11 vCPU-hours."]}}